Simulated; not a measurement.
{"formula": "LiTlHPO3", "space_group": "C2", "property": "orbital make-up of the electronic states", "method": {"name": "r²SCAN+rVV10, with Löwdin's projections of the states", "program": "our DFT code", "known_error": "In our tests on 61 crystals, our DFT code and VASP agreed within 0.05 eV on a centre and 1 point on a share nine times in ten, but another choice of orbitals often changes a share by 10 to 60% of itself, and typically moves a centre by 0.1 eV, or by 0.3 for an early metal's d and 0.7 for a metal's p."}, "notes": ["Our DFT code projects the states on free atoms' orbitals, made orthogonal by Löwdin's method, and our own script averages over energy, so counts and shares are approximate.", "A shell's centre is the mean energy of the middle 80% of its filled states, over all its element's atoms, and its marks are the means around their 10% and 90% points. Its count includes its share of the bonds, so a formally empty shell has one too.", "What a shell has below the lowest energy that is counted, as in the 2s bands of N, O and F, is left out, so its count can be short.", "Energies are from the valence-band top, and states are counted down to −12 eV, or −17 for Tl 6s. A shell may have gaps between its marks, so its centre is a mean and needn't be a level. Weight in a distant band can pull a mark far out, and the centre too.", "The shares of the highest filled and the lowest empty state are means over any states that are degenerate with them. Those within 0.3 eV can differ, since a flatter band nearby can outweigh that state.", "The rest of the states lies in shells that aren't named, such as most elements' outer s, or in no orbital, as between the atoms. Most metals' empty p shells aren't projected on, so their neighbours' counts and shares take in part of that weight.", "These states are calculated without spin–orbit coupling, which would split Tl 6p.", "The remaining notes are on the crystal's structure and ground state.", "The gap in r²SCAN+rVV10 is typically 20 to 30% too narrow, by our tests.", "With spin–orbit coupling a gap in r²SCAN+rVV10 is usually too narrow, so it needn't be nearer the real one than the gap without."], "structure": {"cell": {"a": 14.194, "b": 5.006, "c": 5.317, "beta": 90.73}, "sites": [["Li", "4c", 0.2483, 0, 0.1843], ["Tl", "4c", 0.0891, 0.0319, 0.7497], ["H", "4c", 0.0568, 0.6013, 0.2177], ["P", "4c", 0.1429, 0.4919, 0.3083], ["O", "4c", 0.1362, 0.1904, 0.268], ["O", "4c", 0.1494, 0.5633, 0.5871], ["O", "4c", 0.2202, 0.6218, 0.1512]], "relaxed_in": "r²SCAN+rVV10", "starting_structure": "a measured one from the Crystallography Open Database"}, "values": {"filled_shells": {"Tl 6s": {"electrons_per_atom": 1.8, "centre_eV": -2.57, "lower_mark_eV": -5.4, "upper_mark_eV": -0.2}, "Tl 6p": {"electrons_per_atom": 0.6, "centre_eV": -2.84, "lower_mark_eV": -5.8, "upper_mark_eV": -0.8}, "H 1s": {"electrons_per_atom": 1.1, "centre_eV": -4.14, "lower_mark_eV": -8.1, "upper_mark_eV": -1.0}, "P 3p": {"electrons_per_atom": 1.5, "centre_eV": -5.3, "lower_mark_eV": -7.7, "upper_mark_eV": -3.5}, "O 2p": {"electrons_per_atom": 5.1, "centre_eV": -2.68, "lower_mark_eV": -5.7, "upper_mark_eV": -0.7}}, "shares_within_0.3_eV_of_the_valence_band_top_percent": {"O 2p": 60, "Tl 6s": 34, "Tl 6p": 2, "H 1s": 1, "P 3p": 1, "the rest": 3}, "shares_within_0.3_eV_of_the_conduction_band_bottom_percent": {"Tl 6p": 77, "O 2p": 7, "P 3p": 3, "Tl 6s": 2, "H 1s": 1, "the rest": 10}, "shares_of_the_highest_filled_state_percent": {"O 2p": 58, "Tl 6s": 35, "Tl 6p": 3, "H 1s": 1, "P 3p": 1, "the rest": 2}, "shares_of_the_lowest_empty_state_percent": {"Tl 6p": 78, "O 2p": 5, "P 3p": 4, "Tl 6s": 1, "H 1s": 1, "the rest": 11}}, "ground_state": {"method": "r²SCAN+rVV10", "program": "our DFT code", "energy_above_hull_meV_per_atom": 1, "magnetic_order": "none"}, "run_times": {"this_property": ["Our DFT code, r²SCAN+rVV10 single point with density of states (14 atoms, 180 k-points, 1,584-point k-mesh for the density of states): 86 s on 16 vCPUs (AMD EPYC)."]}}